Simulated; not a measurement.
{"formula": "Pr2O2(CN2)", "space_group": "P-3m1", "property": "effective masses", "method": {"name": "r²SCAN without spin–orbit coupling or phonons, as the bare bands' conductivity masses, averaged over each edge's carriers at 300 K", "program": "Our DFT code and BoltzTraP2 26.3.1"}, "notes": ["A carrier's mass is the harmonic mean over directions.", "The distance to the next band is the least at one k-point, among the states within 0.1 eV of the edge.", "Real 4f levels, which are left out, can lie within the gap, and then take the place of a band edge.", "The remaining notes are on the crystal's structure and ground state.", "Pr is calculated as trivalent, with its 4f electrons held in the core, so their moment and levels are left out. Its PAW file is pslibrary's, regenerated with an added f projector that was set by agreement with VASP.", "Pr's filled 4f level can really lie above the anions' bands, and narrow the gap greatly.", "The gap in r²SCAN is usually too narrow, unless a real 4f level lies inside it."], "caution": "Some of these results are doubtful; see the notes after them.", "structure": {"cell": {"a": 3.949, "c": 8.386}, "sites": [["Pr", "2d", "1/3", "2/3", 0.3184], ["C", "1a", 0, 0, 0], ["O", "2d", "1/3", "2/3", 0.6037], ["N", "2c", 0, 0, 0.1465]], "relaxed_in": "r²SCAN", "starting_structure": "a calculated one from the Materials Project"}, "values": {"electron_mass_mₑ": 1.1, "electron_masses_by_direction_mₑ": {"in the ab plane": 0.82, "along c": 3.5}, "electron_density_of_states_mass_mₑ": 2.1, "effective_density_of_conduction_states_at_300_K_per_cm3": 7.5e+19, "conduction_bottom_at": "Γ", "distance_to_the_next_conduction_band_eV": 1.04, "hole_mass_mₑ": 3.0, "hole_masses_by_direction_mₑ": {"in the ab plane": 3.6, "along c": 2.3}, "hole_density_of_states_mass_mₑ": 7.2, "effective_density_of_valence_states_at_300_K_per_cm3": 4.9e+20, "valence_top_at": "Γ", "distance_to_the_next_valence_band_eV": 0.0}, "ground_state": {"method": "r²SCAN", "program": "our DFT code", "energy_above_hull_meV_per_atom": 0, "magnetic_order_without_4f_moments": "none"}, "notes_on_the_results": {"on_the_method": {"known_error": "We have no test on bands as narrow as its holes', whose masses depend strongly on the functional, and whose real carriers often hop as small polarons."}}, "run_times": {"this_property": ["Our DFT code, r²SCAN single point with band energies, 4 runs (7 atoms, 108 k-points): from 6 s (bands at 1 k-point) to 15 s (bands at 282 k-points) on 4 vCPUs (AMD EPYC), summing to 42 s.", "Our DFT code, r²SCAN single point with band energies, 2 runs (7 atoms, 108 k-points, bands at 320 k-points): 7 to 8 s each on 16 vCPUs (AMD EPYC).", "BoltzTraP2, band interpolation and Boltzmann transport (7 atoms, 3 bands, 568 irreducible k-points): 8 s on 4 vCPUs (AMD EPYC).", "Together these used 7.3 vCPU-minutes."]}}